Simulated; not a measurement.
{"formula": "Ti3VGa2", "space_group": "P-3m1", "property": "magnetic moments under pressure", "method": {"name": "r²SCAN, from cells of slightly less and more volume with the shape and atoms relaxed, at 0 K", "program": "dft", "known_error": "In our tests of r²SCAN on three strongly magnetic metals, the net moment's fall with pressure was within 12% of the measured one in two of them, but three times too small in YFe₂, and in 29 crystals whose d ln m/d ln V was 1 or more, another meta-GGA found no magnetic order in half, and typically differed by a factor of two in the rest."}, "notes": ["The remaining notes are on the crystal's structure and ground state.", "r²SCAN can give a metal moments that are too large, or that the real one lacks, and can choose the wrong order."], "caution": "The crystal's structure or ground state is in some doubt; see the notes after the results.", "structure": {"cell": {"a": 4.464, "c": 5.398}, "sites": [["Ti", "1a", 0, 0, 0], ["Ti", "2d", "1/3", "2/3", 0.2794], ["V", "1b", 0, 0, 0.5], ["Ga", "2d", "1/3", "2/3", 0.7683]], "relaxed_in": "r²SCAN", "starting_structure": "a guess, made by putting other elements into another crystal's structure, and relaxing or resizing it with learned potentials"}, "values": {"log_moment_slope_with_log_volume": 3.24, "hydrostatic_bulk_modulus_GPa": 125}, "ground_state": {"method": "r²SCAN", "program": "dft", "energy_above_hull_meV_per_atom": 0, "magnetic_order": "ferromagnetic"}, "notes_on_the_results": {"notes": ["With 2% less and more volume (steps of 0.02 in ln V), and the shape and atoms relaxed, in the same magnetic order, the pressure changes by +2.62 and −2.40 GPa, which is a bulk modulus of 125 GPa. Each 1% of volume changes a by 0.31% and c by 0.37%.", "The integral of the spin density's size, which is 0.53 μB per atom, changes by −6.40% when squeezed and by +6.56% when stretched, so d ln m/d ln V is 3.24. The net moment changes by −0.012 and +0.010 μB per formula unit.", "The remaining notes are on the crystal's structure and ground state.", "Learned potentials relaxed some other structures of this formula and put them higher, and DFT didn't calculate them, so one may still be lower."]}, "run_times": {"this_property": ["r²SCAN relaxation in a fixed cell, 5 runs (6 atoms, 972 k-points, spin-polarised): from 12 s (1 step) to 17 s (3 steps) on 16 vCPUs (AMD EPYC), summing to 69 s."]}}